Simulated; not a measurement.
{"material": "amorphous SiO₂/largely crystalline HfO₂ with an oxide layer of 75% Sn and 25% Mg", "family": "dipole layers between amorphous silica and largely crystalline hafnia", "design": {"dopant": "Sn", "codopant": "Mg", "share": 25}, "added_cations_1e14_per_cm2": {"Mg": 1.81, "Sn": 5.44}, "method": "Learned potentials made this structure. NEP89 quenched the two films, and PET-MAD relaxed them, and then, with every mass set to 25 u, melted the middle of the stack at 5000 K, held it at 3200 K for 4.5 ps, cooled it to 1400 K in 9 ps and then to 100 K, and relaxed it. r²SCAN at 500 eV (PAW, Γ point, dipole correction) then relaxed it for up to 12 steps, towards 0.12 eV/Å. Atoms tagged 0 stayed where the potentials put them, and those tagged 2 moved as one body. The undoped stacks' and crystalline oxides' values were calculated beforehand in the DFT code, with the same PAW files. A threshold shift is the vacuum step of a blank, which is the same stack with a layer of HfO₂, less this stack's.", "check_against_measurements": "This method missed its check: for six elements, differences between mean shifts were 0.32 V off, where 0.25 was allowed and predicting no change gives 0.44. That supports a large change's direction, and not its size. The other quantities are unchecked. No measured shift was compared for Sn.", "limits": "There is no silicon channel, gate metal or fixed charge, and the layer was put at the interface by hand. The potentials have no explicit long-range electrostatics. PET-MAD's energies favour large dipoles more than r²SCAN's do, so it probably exaggerates differences between layers. The slab's free faces can set its gap. The melt's height is fixed by an assumed volume for each oxide, which the added thickness mostly repeats.", "note": "This is one small glass. Its step scatters from glass to glass by 0.6 to 1.2 V, depending on the layer, so only the mean of many is a prediction. A state's shares are as the DFT code divides it among the atoms, and another division would give other shares.", "zero_of_the_shifts": "The blank only adds HfO₂ to HfO₂, which should shift nothing, yet its vacuum step lies 0.26 ± 0.05 V from that of the stack with no layer, for an unknown cause. So the zero of these shifts is unsure by about that much, and those from the blank were mostly more negative than the measured ones. This layer's mean shift is negative from the blank and positive from the stack with no layer, so the calculation doesn't show which way it moves a threshold.", "threshold_shift_of_all_cells_V": {"mean": -0.098, "standard_error": 0.077, "cells": 116, "mean_from_the_stack_with_no_layer": 0.179}, "r2SCAN": {"vacuum_step_hafnia_less_silica_eV": -1.115, "slab_gap_eV": 2.217, "highest_filled_state_shares": {"O": 0.95, "Si": 0.04, "Hf": 0.0, "Sn": 0.0, "Mg": 0.01}, "lowest_empty_state_shares": {"O": 0.57, "Si": 0.02, "Hf": 0.03, "Sn": 0.39, "Mg": 0.0}, "threshold_shift_V": -0.707, "largest_force_left_eV_per_angstrom": 0.437, "dopants": {"Mg": {"effective_coordination_number": 4.31, "oxygen_bond_angstrom": 1.965, "share_of_its_oxygens_on_Si": 0.33, "share_of_its_oxygens_on_Hf": 0.67}, "Sn": {"effective_coordination_number": 5.24, "oxygen_bond_angstrom": 2.053, "share_of_its_oxygens_on_Si": 0.31, "share_of_its_oxygens_on_Hf": 0.77}}, "Si_O_Si_bridges": 42, "oxygens_on_one_Si": 13, "O_O_bonds": 0}, "structure_from_the_learned_potentials": {"cell_angstrom": [10.5, 10.5, 29.0], "elements": "O O Si O O O O O O Si Si Si Si O O Si O Si O O O Si Si O O Si O O Si O O O O Si O Si Si O O Si O O O O O O O O Si O O O Si O O O O Si Si Si Si O Si Si O O O O O Si O O Hf O O Hf O Hf Hf O O O Hf Hf O O Hf O Hf O Hf O O O Hf O Hf O O O O O Hf O O O O O O O O O O O O O O O O Hf O O Hf Hf O O O Hf O O Hf Hf O O O Hf O O Hf Hf O Hf Hf Hf O O O Sn O O Sn Sn O O Sn Sn O O Mg O Mg O Sn O O O", "tags": "1100100101001000111011101110101010011110011010010110010101100001001110102121212121212111222222121111122122221112111121111112112222112222122121221111111111111111111111", "positions_angstrom": [[9.521, 5.722, 13.977], [4.296, 8.721, 9.897], [0.344, 5.976, 6.234], [9.718, 9.804, 5.423], [2.519, 2.268, 12.82], [4.152, 6.838, 7.921], [7.251, 0.693, 5.307], [8.844, 5.066, 11.528], [0.529, 8.757, 7.541], [6.482, 1.086, 10.779], [0.458, 9.596, 8.913], [3.5, 6.407, 6.494], [4.851, 4.5, 11.844], [6.832, 5.11, 6.784], [0.654, 3.058, 7.966], [5.507, 4.121, 6.653], [6.85, 10.365, 9.774], [9.079, 8.599, 11.225], [7.822, 5.58, 9.154], [6.113, 8.684, 7.927], [2.952, 2.251, 8.862], [4.323, 3.002, 9.376], [7.661, 5.848, 10.758], [4.323, 5.068, 6.037], [10.252, 7.968, 12.066], [0.112, 6.187, 15.059], [4.889, 2.981, 12.519], [5.189, 3.599, 8.161], [1.338, 2.026, 8.996], [5.562, 2.706, 5.781], [6.264, 5.187, 11.304], [8.28, 10.356, 7.51], [8.437, 9.844, 12.093], [6.818, 10.139, 8.193], [4.544, 0.043, 5.391], [1.085, 2.559, 12.121], [2.086, 4.248, 16.2], [5.756, 0.646, 12.176], [9.639, 9.159, 9.756], [5.759, 1.071, 5.944], [3.595, 9.379, 7.541], [2.896, 8.61, 12.177], [5.376, 1.981, 10.017], [9.48, 6.137, 7.164], [0.266, 1.372, 12.961], [8.721, 3.647, 7.514], [3.735, 7.748, 5.532], [1.768, 9.374, 9.872], [0.486, 8.895, 5.907], [0.954, 2.343, 10.537], [7.875, 7.458, 10.977], [1.92, 6.02, 6.712], [4.563, 8.34, 8.345], [7.831, 1.914, 11.102], [1.916, 9.595, 5.462], [3.978, 4.172, 10.465], [0.292, 7.362, 5.338], [3.109, 9.416, 10.833], [4.245, 1.388, 12.447], [8.717, 0.44, 6.039], [3.476, 9.358, 5.913], [0.119, 4.393, 5.755], [10.071, 3.192, 6.75], [9.453, 4.48, 12.898], [9.642, 1.796, 6.037], [0.574, 0.648, 8.537], [4.254, 5.597, 12.887], [3.426, 0.503, 11.253], [3.867, 0.682, 13.938], [8.234, 5.179, 7.651], [10.094, 7.256, 16.252], [5.866, 0.78, 7.54], [6.644, 5.737, 22.166], [3.267, 2.888, 19.964], [4.896, 6.85, 21.875], [7.698, 1.38, 16.286], [6.643, 4.364, 23.638], [4.818, 9.389, 19.557], [1.397, 3.073, 23.266], [2.028, 2.709, 15.74], [3.146, 4.364, 23.637], [4.841, 0.053, 17.942], [8.396, 8.324, 23.262], [1.307, 9.148, 19.606], [1.398, 9.579, 21.68], [8.01, 0.543, 14.409], [5.541, 3.836, 16.269], [6.758, 9.96, 16.187], [3.144, 5.737, 22.164], [3.145, 9.614, 23.638], [10.146, 0.49, 22.162], [10.145, 4.367, 23.639], [3.146, 1.923, 23.693], [6.646, 7.173, 23.691], [8.43, 9.622, 19.526], [1.397, 4.328, 21.683], [4.309, 6.561, 14.652], [8.091, 8.027, 18.395], [1.578, 2.183, 18.301], [4.498, 2.927, 17.764], [9.722, 1.683, 16.251], [8.394, 4.328, 21.684], [8.396, 3.073, 23.266], [10.061, 8.228, 19.934], [10.146, 1.925, 23.69], [3.145, 7.173, 23.689], [4.896, 1.602, 21.876], [10.146, 7.176, 23.69], [0.493, 4.0, 12.54], [2.131, 4.744, 17.793], [1.288, 7.418, 18.186], [8.394, 9.578, 21.678], [3.087, 8.17, 19.73], [10.299, 5.443, 19.965], [0.855, 9.932, 17.736], [3.048, 0.16, 19.908], [8.395, 6.853, 21.875], [3.138, 5.456, 20.021], [1.187, 9.716, 14.703], [4.983, 3.994, 19.572], [6.609, 10.25, 20.109], [5.863, 5.647, 15.309], [1.958, 1.12, 14.58], [6.645, 0.488, 22.166], [5.204, 7.748, 18.569], [8.352, 0.569, 18.119], [10.145, 9.616, 23.632], [1.397, 8.324, 23.262], [4.895, 9.575, 21.681], [1.397, 1.605, 21.875], [10.289, 1.298, 18.058], [8.262, 4.081, 19.53], [4.896, 4.326, 21.68], [6.646, 1.923, 23.692], [6.646, 9.614, 23.637], [4.896, 8.321, 23.265], [9.974, 2.989, 19.241], [8.395, 1.604, 21.875], [3.145, 0.488, 22.166], [1.513, 3.889, 19.555], [1.395, 6.853, 21.874], [3.434, 6.664, 18.352], [10.145, 5.739, 22.166], [4.896, 3.072, 23.264], [7.301, 3.284, 16.944], [2.984, 0.364, 16.321], [5.681, 1.858, 15.594], [8.708, 1.303, 12.758], [3.212, 7.549, 16.443], [6.661, 2.946, 19.68], [1.408, 8.484, 16.269], [9.798, 6.82, 18.447], [10.224, 0.244, 20.006], [1.39, 7.051, 14.522], [7.413, 8.916, 14.431], [3.364, 1.39, 18.239], [8.408, 5.444, 18.055], [0.66, 4.85, 15.75], [1.263, 8.367, 13.06], [5.075, 8.557, 14.687], [6.708, 6.55, 18.334], [5.092, 5.29, 17.942], [4.864, 10.403, 15.681], [3.458, 4.847, 15.579], [8.654, 3.213, 13.486], [6.652, 5.514, 20.094]]}, "structure_after_r2SCAN": {"cell_angstrom": [10.5, 10.5, 29.0], "elements": "O O Si O O O O O O Si Si Si Si O O Si O Si O O O Si Si O O Si O O Si O O O O Si O Si Si O O Si O O O O O O O O Si O O O Si O O O O Si Si Si Si O Si Si O O O O O Si O O Hf O O Hf O Hf Hf O O O Hf Hf O O Hf O Hf O Hf O O O Hf O Hf O O O O O Hf O O O O O O O O O O O O O O O O Hf O O Hf Hf O O O Hf O O Hf Hf O O O Hf O O Hf Hf O Hf Hf Hf O O O Sn O O Sn Sn O O Sn Sn O O Mg O Mg O Sn O O O", "tags": "1100100101001000111011101110101010011110011010010110010101100001001110102121212121212111222222121111122122221112111121111112112222112222122121221111111111111111111111", "positions_angstrom": [[9.603, 5.656, 13.848], [4.31, 8.677, 9.904], [0.344, 5.976, 6.234], [9.718, 9.804, 5.423], [2.652, 2.137, 12.778], [4.152, 6.838, 7.921], [7.251, 0.693, 5.307], [8.994, 4.971, 11.379], [0.529, 8.757, 7.541], [6.551, 0.992, 10.739], [0.458, 9.596, 8.913], [3.5, 6.407, 6.494], [4.939, 4.286, 11.788], [6.832, 5.11, 6.784], [0.654, 3.058, 7.966], [5.507, 4.121, 6.653], [6.897, 10.258, 9.783], [9.08, 8.41, 11.159], [7.796, 5.546, 9.138], [6.113, 8.684, 7.927], [3.009, 2.138, 8.764], [4.363, 2.876, 9.317], [7.703, 5.697, 10.73], [4.323, 5.068, 6.037], [10.265, 7.814, 11.983], [0.214, 5.981, 14.953], [5.034, 2.76, 12.476], [5.189, 3.599, 8.161], [1.386, 2.004, 8.925], [5.562, 2.706, 5.781], [6.37, 4.946, 11.3], [8.28, 10.356, 7.51], [8.321, 9.61, 12.082], [6.818, 10.139, 8.193], [4.544, 0.043, 5.391], [1.25, 2.497, 12.055], [2.178, 3.987, 16.008], [5.873, 0.404, 12.18], [9.634, 9.144, 9.783], [5.759, 1.071, 5.944], [3.595, 9.379, 7.541], [2.882, 8.615, 12.15], [5.444, 1.878, 10.007], [9.48, 6.137, 7.164], [0.405, 1.254, 12.813], [8.721, 3.647, 7.514], [3.735, 7.748, 5.532], [1.769, 9.372, 9.861], [0.486, 8.895, 5.907], [1.088, 2.319, 10.487], [7.842, 7.313, 10.991], [1.92, 6.02, 6.712], [4.563, 8.34, 8.345], [7.919, 1.792, 11.034], [1.916, 9.595, 5.462], [3.998, 3.97, 10.473], [0.292, 7.362, 5.338], [3.116, 9.379, 10.795], [4.23, 1.282, 12.437], [8.717, 0.44, 6.039], [3.476, 9.358, 5.913], [0.119, 4.393, 5.755], [10.071, 3.192, 6.75], [9.607, 4.451, 12.766], [9.642, 1.796, 6.037], [0.574, 0.648, 8.537], [4.288, 5.38, 12.772], [3.544, 0.449, 11.176], [3.95, 0.462, 13.853], [8.234, 5.179, 7.651], [10.219, 6.985, 16.163], [5.866, 0.78, 7.54], [6.848, 5.163, 21.941], [3.438, 2.382, 19.761], [5.099, 6.276, 21.65], [7.865, 0.999, 16.178], [6.846, 3.79, 23.413], [5.028, 8.899, 19.335], [1.6, 2.499, 23.041], [2.1, 2.458, 15.539], [3.35, 3.79, 23.412], [5.04, -0.338, 17.73], [8.599, 7.75, 23.037], [1.533, 8.624, 19.408], [1.601, 9.005, 21.454], [8.03, 0.576, 14.12], [5.714, 3.483, 16.112], [6.868, 9.622, 15.589], [3.347, 5.163, 21.938], [3.348, 9.04, 23.413], [10.349, -0.084, 21.937], [10.348, 3.793, 23.414], [3.349, 1.349, 23.467], [6.849, 6.599, 23.466], [8.628, 9.096, 19.331], [1.6, 3.754, 21.457], [4.51, 6.304, 14.528], [8.266, 7.52, 18.236], [1.713, 1.735, 18.088], [4.601, 2.53, 17.532], [9.859, 1.27, 16.061], [8.597, 3.754, 21.458], [8.599, 2.499, 23.04], [10.297, 7.695, 19.691], [10.349, 1.351, 23.465], [3.348, 6.599, 23.463], [5.099, 1.028, 21.65], [10.349, 6.602, 23.465], [0.647, 3.925, 12.487], [2.233, 4.339, 17.61], [1.569, 6.956, 17.909], [8.597, 9.004, 21.453], [3.314, 7.658, 19.536], [10.559, 4.928, 19.707], [1.06, 9.489, 17.565], [3.242, -0.363, 19.681], [8.598, 6.279, 21.649], [3.381, 4.962, 19.77], [1.224, 9.467, 14.6], [5.155, 3.516, 19.369], [6.805, 9.726, 19.862], [6.02, 5.308, 15.116], [2.027, 0.824, 14.507], [6.848, -0.086, 21.94], [5.401, 7.297, 18.295], [8.5, 0.024, 17.864], [10.348, 9.042, 23.406], [1.6, 7.749, 23.037], [5.098, 9.001, 21.456], [1.6, 1.031, 21.65], [10.455, 0.805, 17.893], [8.385, 3.55, 19.29], [5.1, 3.752, 21.455], [6.849, 1.349, 23.466], [6.849, 9.04, 23.412], [5.099, 7.747, 23.039], [10.107, 2.468, 19.061], [8.598, 1.03, 21.649], [3.348, -0.086, 21.941], [1.62, 3.416, 19.347], [1.598, 6.279, 21.648], [3.622, 6.202, 18.147], [10.348, 5.165, 21.941], [5.1, 2.498, 23.039], [7.46, 2.868, 16.828], [3.058, 0.054, 16.193], [5.8, 1.515, 15.437], [8.921, 1.382, 12.645], [3.539, 7.432, 16.161], [6.798, 2.406, 19.446], [1.613, 8.165, 16.098], [10.008, 6.324, 18.23], [10.411, -0.283, 19.767], [1.504, 6.824, 14.405], [6.848, 9.509, 13.477], [3.524, 1.0, 18.165], [8.627, 4.953, 17.836], [0.747, 4.597, 15.553], [1.28, 8.184, 12.982], [5.291, 8.379, 14.038], [6.916, 6.076, 18.13], [5.296, 4.837, 17.722], [4.932, 10.131, 15.66], [3.534, 4.664, 15.434], [8.789, 3.204, 13.36], [6.839, 4.974, 19.846]]}, "run_times": ["melt and quench of 2 cells with the learned potential PET-MAD, 64 runs (166 atoms): 2,126 to 6,181 s each on 4 vCPUs (AMD EPYC, Intel Xeon).", "r²SCAN relaxation, 127 runs (166 atoms): 137 to 1,280 s each on 16 vCPUs (AMD EPYC, Intel Xeon).", "HSE06 single point, 4 runs (166 atoms): 487 to 764 s each on 16 vCPUs (AMD EPYC, Intel Xeon)."]}